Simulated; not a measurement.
{"material": "amorphous Ti₀.₈Pr₀.₂O₁.₉ on GaN", "family": "amorphous insulators on GaN and silicon carbide", "design": {"channel": "GaN", "host": "Ti", "guest": "Pr", "share": 0.2, "nitrogen": 0}, "what": "one periodic stack of amorphous Ti₀.₈Pr₀.₂O₁.₉ and GaN(0001), with two interfaces", "formula": "Ga120Pr8Ti32H18N120O85", "method": "Quenched from the melt with the learned potential PET-MAD, and partly relaxed in r²SCAN (our DFT code) with the channel's inner planes held. The barriers use this stack's line-up, HSE06 edges for the channel, and dielectric-dependent PBE0 edges for the vibrating glass. The channel is two mirrored halves, whose backs are capped with hydrogen and face each other across a gap.", "check_against_measurements": {"summary": "Barriers for holes were compared with 18 photoemission values from three groups, mostly of simple oxides on GaN. A change of insulator within one group's values was 0.63 eV off, against 1.03 eV for predicting no change, but among the metal oxides alone it was hardly better than predicting no change. Barriers for electrons failed the same check (1.6 eV off, no better than no change), and oxynitrides, the interface's own dipole and the other properties are unchecked.", "properties": {"barrier for holes": {"bar": "missed, with an error in a change of 0.63 eV, where 0.5 was allowed and predicting no change gives 1.03", "least_change_taken_as_resolved": "0.65 eV"}}, "failed": {"barrier for electrons": "an error in a change of 1.63 eV, against a bar of 0.50 and 1.60 for predicting no change"}}, "known_limit": "Against 12 measured cases on GaN and SiC, ten of this method's conduction edges were within about 0.8 eV, as often high as low. MgO's was about 3 eV too low, and that of an oxide of Al and Ti 1.5 eV too high. So a change in the barrier for electrons between insulators was no better than predicting none. Where our DFT code holds a lanthanide's 4f shell in the core, it uses pslibrary's PAW files with an added f projector. That projector was set by agreement with VASP, so a repeat in VASP isn't wholly independent.", "caveats": ["The learned potential treated Pr as La. DFT has Pr with its 4f shell in the core, so the edges leave out any 4f levels.", "By our own rule, a cell is partly crystallised if its cations' strongest Bragg peak is over half a perfect crystal's. Glassy ones have 0.15 to 0.4 of it, and some lie between.", "The hybrid's gaps of these glasses can miss those of real films by about 2 eV either way. Silica's is 9.9 eV against a measured 8.9 (Afanas'ev and Stesmans, 2000), and MgO's barriers on GaN are 2.3 eV for holes and 0.1 for electrons, against a measured 1.2 and 2.8 (Supardan and colleagues, 2019)."], "against_photoemission": "This very pair wasn't compared. In the check's TiO₂ on GaN, the insulator's conduction edge over the channel's valence edge is 0.53 eV above one group's measured value, and the barrier for holes is 0.34 eV above one group's measured value. This design may miss by another amount.", "quench_ps": 13.8, "partly_crystallised": false, "strongest_bragg_peak_of_the_cations": 0.203, "barriers_ev": {"electrons": 0.621, "holes": 0.916}, "r2scan_gap_at_one_k_point_ev": 2.094, "largest_force_left_ev_angstrom": 0.093, "structure_from_learned_potential": {"lattice_angstrom": [[9.567, 5.524, 0.0], [-9.567, 5.524, 0.0], [0.0, 0.0, 47.343]], "sites_fractional": [["Ga", 0.0013, 0.501, 0.5927], ["Ga", 0.1695, 0.8303, 0.5899], ["Ga", 0.9963, 0.9992, 0.5942], ["Ga", 0.1705, 0.3329, 0.5945], ["Ga", 0.3356, 0.6665, 0.5919], ["Ga", 0.3312, 0.1637, 0.5933], ["Ga", 0.5009, 0.4993, 0.5931], ["Ga", 0.6639, 0.8322, 0.5907], ["Ga", 0.4992, 0.0023, 0.5905], ["Ga", 0.6669, 0.3389, 0.5932], ["Ga", 0.8387, 0.6687, 0.5939], ["Ga", 0.8289, 0.1679, 0.5923], ["N", 0.168, 0.6628, 0.5777], ["N", 0.3326, 0.0015, 0.5778], ["N", 0.1638, 0.1638, 0.5799], ["N", 0.334, 0.4988, 0.5792], ["N", 0.4975, 0.8346, 0.578], ["N", 0.4968, 0.3318, 0.5795], ["N", 0.6701, 0.6652, 0.5795], ["N", 0.831, 0.0009, 0.5793], ["N", 0.666, 0.1722, 0.5785], ["N", 0.8361, 0.5026, 0.5793], ["N", 0.0031, 0.8364, 0.5794], ["N", 0.0019, 0.3326, 0.5805], ["Ga", 0.1669, 0.6657, 0.5372], ["Ga", 0.3333, 0.0008, 0.5372], ["Ga", 0.1663, 0.1661, 0.5385], ["Ga", 0.3331, 0.4993, 0.5381], ["Ga", 0.4991, 0.8332, 0.5372], ["Ga", 0.4994, 0.3329, 0.5382], ["Ga", 0.6673, 0.6657, 0.5381], ["Ga", 0.8335, 0.0005, 0.5379], ["Ga", 0.6668, 0.1681, 0.5376], ["Ga", 0.8339, 0.5006, 0.5381], ["Ga", 0.0, 0.834, 0.5381], ["Ga", 0.001, 0.3336, 0.5386], ["N", 0.0, 0.5, 0.5243], ["N", 0.1667, 0.8333, 0.5243], ["N", 0.0, 0.0, 0.5243], ["N", 0.1667, 0.3333, 0.5243], ["N", 0.3333, 0.6667, 0.5243], ["N", 0.3333, 0.1667, 0.5243], ["N", 0.5, 0.5, 0.5243], ["N", 0.6667, 0.8333, 0.5243], ["N", 0.5, 0.0, 0.5243], ["N", 0.6667, 0.3333, 0.5243], ["N", 0.8333, 0.6667, 0.5243], ["N", 0.8333, 0.1667, 0.5243], ["Ga", 0.0, 0.5, 0.4829], ["Ga", 0.1667, 0.8333, 0.4829], ["Ga", 0.0, 0.0, 0.4829], ["Ga", 0.1667, 0.3333, 0.4829], ["Ga", 0.3333, 0.6667, 0.4829], ["Ga", 0.3333, 0.1667, 0.4829], ["Ga", 0.5, 0.5, 0.4829], ["Ga", 0.6667, 0.8333, 0.4829], ["Ga", 0.5, 0.0, 0.4829], ["Ga", 0.6667, 0.3333, 0.4829], ["Ga", 0.8333, 0.6667, 0.4829], ["Ga", 0.8333, 0.1667, 0.4829], ["N", 0.1667, 0.6667, 0.4694], ["N", 0.3333, 1.0, 0.4694], ["N", 0.1667, 0.1667, 0.4694], ["N", 0.3333, 0.5, 0.4694], ["N", 0.5, 0.8333, 0.4694], ["N", 0.5, 0.3333, 0.4694], ["N", 0.6667, 0.6667, 0.4694], ["N", 0.8333, 1.0, 0.4694], ["N", 0.6667, 0.1667, 0.4694], ["N", 0.8333, 0.5, 0.4694], ["N", 0.0, 0.8333, 0.4694], ["N", 1.0, 0.3333, 0.4694], ["Ga", 0.1667, 0.6667, 0.4281], ["Ga", 0.3333, 1.0, 0.4281], ["Ga", 0.1667, 0.1667, 0.4281], ["Ga", 0.3333, 0.5, 0.4281], ["Ga", 0.5, 0.8333, 0.4281], ["Ga", 0.5, 0.3333, 0.4281], ["Ga", 0.6667, 0.6667, 0.4281], ["Ga", 0.8333, 1.0, 0.4281], ["Ga", 0.6667, 0.1667, 0.4281], ["Ga", 0.8333, 0.5, 0.4281], ["Ga", 0.0, 0.8333, 0.4281], ["Ga", 1.0, 0.3333, 0.4281], ["N", 0.0, 0.5, 0.4146], ["N", 0.1667, 0.8333, 0.4146], ["N", 0.0, 0.0, 0.4146], ["N", 0.1667, 0.3333, 0.4146], ["N", 0.3333, 0.6667, 0.4146], ["N", 0.3333, 0.1667, 0.4146], ["N", 0.5, 0.5, 0.4146], ["N", 0.6667, 0.8333, 0.4146], ["N", 0.5, 0.0, 0.4146], ["N", 0.6667, 0.3333, 0.4146], ["N", 0.8333, 0.6667, 0.4146], ["N", 0.8333, 0.1667, 0.4146], ["Ga", 0.0, 0.5, 0.3732], ["Ga", 0.1667, 0.8333, 0.3732], ["Ga", 0.0, 0.0, 0.3732], ["Ga", 0.1667, 0.3333, 0.3732], ["Ga", 0.3333, 0.6667, 0.3732], ["Ga", 0.3333, 0.1667, 0.3732], ["Ga", 0.5, 0.5, 0.3732], ["Ga", 0.6667, 0.8333, 0.3732], ["Ga", 0.5, 0.0, 0.3732], ["Ga", 0.6667, 0.3333, 0.3732], ["Ga", 0.8333, 0.6667, 0.3732], ["Ga", 0.8333, 0.1667, 0.3732], ["N", 0.1667, 0.6667, 0.3597], ["N", 0.3333, 1.0, 0.3597], ["N", 0.1667, 0.1667, 0.3597], ["N", 0.3333, 0.5, 0.3597], ["N", 0.5, 0.8333, 0.3597], ["N", 0.5, 0.3333, 0.3597], ["N", 0.6667, 0.6667, 0.3597], ["N", 0.8333, 1.0, 0.3597], ["N", 0.6667, 0.1667, 0.3597], ["N", 0.8333, 0.5, 0.3597], ["N", 0.0, 0.8333, 0.3597], ["N", 1.0, 0.3333, 0.3597], ["H", 0.3333, 1.0, 0.3381], ["H", 0.1667, 0.1667, 0.3381], ["H", 0.3333, 0.5, 0.3381], ["H", 0.5, 0.8333, 0.3381], ["H", 0.6667, 0.6667, 0.3381], ["H", 0.6667, 0.1667, 0.3381], ["H", 0.8333, 0.5, 0.3381], ["H", 0.0, 0.8333, 0.3381], ["H", 1.0, 0.3333, 0.3381], ["Ga", 0.0022, 0.5007, 0.0067], ["Ga", 0.1646, 0.8361, 0.9999], ["Ga", 0.9978, 0.9996, 0.9982], ["Ga", 0.1766, 0.3351, 0.9975], ["Ga", 0.3345, 0.6682, 1.0], ["Ga", 0.3341, 0.1668, 1.0], ["Ga", 0.5031, 0.5067, 0.0003], ["Ga", 0.6664, 0.8345, 0.9991], ["Ga", 0.4963, 0.9947, 0.9983], ["Ga", 0.6639, 0.3323, 0.0068], ["Ga", 0.8344, 0.6706, 0.9985], ["Ga", 0.8329, 0.1638, 0.999], ["N", 0.1656, 0.6687, 0.0142], ["N", 0.3354, 0.0014, 0.0133], ["N", 0.1669, 0.1661, 0.013], ["N", 0.3333, 0.5023, 0.0136], ["N", 0.5002, 0.8336, 0.0139], ["N", 0.5007, 0.3369, 0.0145], ["N", 0.6691, 0.6702, 0.0136], ["N", 0.8324, 0.0011, 0.0138], ["N", 0.6649, 0.1646, 0.0126], ["N", 0.8334, 0.4996, 0.0135], ["N", 0.9999, 0.8348, 0.0135], ["N", 0.0031, 0.332, 0.0115], ["Ga", 0.1688, 0.6692, 0.0556], ["Ga", 0.3341, 0.0004, 0.0544], ["Ga", 0.1661, 0.1659, 0.0541], ["Ga", 0.3329, 0.5002, 0.0545], ["Ga", 0.5008, 0.8334, 0.0546], ["Ga", 0.4979, 0.3337, 0.0558], ["Ga", 0.667, 0.6678, 0.0545], ["Ga", 0.8334, 0.9991, 0.0545], ["Ga", 0.6661, 0.1639, 0.055], ["Ga", 0.8334, 0.5019, 0.0561], ["Ga", 0.0003, 0.8343, 0.0543], ["Ga", 0.001, 0.331, 0.0547], ["N", 0.0, 0.5, 0.0684], ["N", 0.1667, 0.8333, 0.0684], ["N", 0.0, 0.0, 0.0684], ["N", 0.1667, 0.3333, 0.0684], ["N", 0.3333, 0.6667, 0.0684], ["N", 0.3333, 0.1667, 0.0684], ["N", 0.5, 0.5, 0.0684], ["N", 0.6667, 0.8333, 0.0684], ["N", 0.5, 0.0, 0.0684], ["N", 0.6667, 0.3333, 0.0684], ["N", 0.8333, 0.6667, 0.0684], ["N", 0.8333, 0.1667, 0.0684], ["Ga", 0.0, 0.5, 0.1097], ["Ga", 0.1667, 0.8333, 0.1097], ["Ga", 0.0, 0.0, 0.1097], ["Ga", 0.1667, 0.3333, 0.1097], ["Ga", 0.3333, 0.6667, 0.1097], ["Ga", 0.3333, 0.1667, 0.1097], ["Ga", 0.5, 0.5, 0.1097], ["Ga", 0.6667, 0.8333, 0.1097], ["Ga", 0.5, 0.0, 0.1097], ["Ga", 0.6667, 0.3333, 0.1097], ["Ga", 0.8333, 0.6667, 0.1097], ["Ga", 0.8333, 0.1667, 0.1097], ["N", 0.1667, 0.6667, 0.1232], ["N", 0.3333, 1.0, 0.1232], ["N", 0.1667, 0.1667, 0.1232], ["N", 0.3333, 0.5, 0.1232], ["N", 0.5, 0.8333, 0.1232], ["N", 0.5, 0.3333, 0.1232], ["N", 0.6667, 0.6667, 0.1232], ["N", 0.8333, 1.0, 0.1232], ["N", 0.6667, 0.1667, 0.1232], ["N", 0.8333, 0.5, 0.1232], ["N", 0.0, 0.8333, 0.1232], ["N", 1.0, 0.3333, 0.1232], ["Ga", 0.1667, 0.6667, 0.1646], ["Ga", 0.3333, 1.0, 0.1646], ["Ga", 0.1667, 0.1667, 0.1646], ["Ga", 0.3333, 0.5, 0.1646], ["Ga", 0.5, 0.8333, 0.1646], ["Ga", 0.5, 0.3333, 0.1646], ["Ga", 0.6667, 0.6667, 0.1646], ["Ga", 0.8333, 1.0, 0.1646], ["Ga", 0.6667, 0.1667, 0.1646], ["Ga", 0.8333, 0.5, 0.1646], ["Ga", 0.0, 0.8333, 0.1646], ["Ga", 1.0, 0.3333, 0.1646], ["N", 0.0, 0.5, 0.1781], ["N", 0.1667, 0.8333, 0.1781], ["N", 0.0, 0.0, 0.1781], ["N", 0.1667, 0.3333, 0.1781], ["N", 0.3333, 0.6667, 0.1781], ["N", 0.3333, 0.1667, 0.1781], ["N", 0.5, 0.5, 0.1781], ["N", 0.6667, 0.8333, 0.1781], ["N", 0.5, 0.0, 0.1781], ["N", 0.6667, 0.3333, 0.1781], ["N", 0.8333, 0.6667, 0.1781], ["N", 0.8333, 0.1667, 0.1781], ["Ga", 0.0, 0.5, 0.2194], ["Ga", 0.1667, 0.8333, 0.2194], ["Ga", 0.0, 0.0, 0.2194], ["Ga", 0.1667, 0.3333, 0.2194], ["Ga", 0.3333, 0.6667, 0.2194], ["Ga", 0.3333, 0.1667, 0.2194], ["Ga", 0.5, 0.5, 0.2194], ["Ga", 0.6667, 0.8333, 0.2194], ["Ga", 0.5, 0.0, 0.2194], ["Ga", 0.6667, 0.3333, 0.2194], ["Ga", 0.8333, 0.6667, 0.2194], ["Ga", 0.8333, 0.1667, 0.2194], ["N", 0.1667, 0.6667, 0.233], ["N", 0.3333, 1.0, 0.233], ["N", 0.1667, 0.1667, 0.233], ["N", 0.3333, 0.5, 0.233], ["N", 0.5, 0.8333, 0.233], ["N", 0.5, 0.3333, 0.233], ["N", 0.6667, 0.6667, 0.233], ["N", 0.8333, 1.0, 0.233], ["N", 0.6667, 0.1667, 0.233], ["N", 0.8333, 0.5, 0.233], ["N", 0.0, 0.8333, 0.233], ["N", 1.0, 0.3333, 0.233], ["H", 0.3333, 1.0, 0.2545], ["H", 0.1667, 0.1667, 0.2545], ["H", 0.3333, 0.5, 0.2545], ["H", 0.5, 0.8333, 0.2545], ["H", 0.6667, 0.6667, 0.2545], ["H", 0.6667, 0.1667, 0.2545], ["H", 0.8333, 0.5, 0.2545], ["H", 0.0, 0.8333, 0.2545], ["H", 1.0, 0.3333, 0.2545], ["O", 0.6075, 0.7935, 0.6274], ["Ti", 0.985, 0.7716, 0.7898], ["O", 0.2916, 0.2423, 0.8104], ["O", 0.8185, 0.0488, 0.7608], ["O", 0.9753, 0.9966, 0.9606], ["O", 0.8987, 0.8641, 0.7735], ["Pr", 0.9764, 0.185, 0.6654], ["O", 0.762, 0.4978, 0.8592], ["O", 0.5, 0.7689, 0.6847], ["O", 0.6653, 0.8487, 0.9603], ["Pr", 0.828, 0.7941, 0.9283], ["Ti", 0.9973, 0.3916, 0.7335], ["O", 0.3504, 0.0068, 0.9053], ["O", 0.2987, 0.9059, 0.7298], ["O", 0.9535, 0.5906, 0.8035], ["Ti", 0.7668, 0.4905, 0.8227], ["Ti", 0.6465, 0.1065, 0.6553], ["O", 0.0475, 0.7509, 0.7525], ["Pr", 0.0226, 0.169, 0.9278], ["O", 0.5881, 0.3257, 0.8142], ["Ti", 0.7101, 0.8592, 0.6923], ["O", 0.1339, 0.9357, 0.6637], ["O", 0.537, 0.2296, 0.869], ["O", 0.6254, 0.0914, 0.7865], ["O", 0.1031, 0.8034, 0.8632], ["O", 0.3916, 0.4875, 0.6812], ["O", 0.3239, 0.1436, 0.6329], ["O", 0.2581, 0.2519, 0.9094], ["O", 0.5803, 0.985, 0.7292], ["O", 0.1082, 0.5414, 0.7654], ["Ti", 0.2364, 0.0827, 0.8972], ["O", 0.2406, 0.7166, 0.9099], ["O", 0.4836, 0.4962, 0.6324], ["O", 0.7075, 0.2645, 0.6761], ["O", 0.6471, 0.5805, 0.8179], ["O", 0.8605, 0.2291, 0.7176], ["O", 0.2198, 0.0864, 0.8574], ["Ti", 0.047, 0.9082, 0.8456], ["O", 0.6876, 0.084, 0.8472], ["Ti", 0.624, 0.4198, 0.741], ["Ti", 0.3825, 0.3447, 0.9427], ["O", 0.222, 0.8188, 0.6268], ["O", 0.6567, 0.8283, 0.8427], ["O", 0.8829, 0.7073, 0.6321], ["Pr", 0.385, 0.0662, 0.7713], ["O", 0.1247, 0.9234, 0.8063], ["Ti", 0.7135, 0.1374, 0.7454], ["O", 0.0701, 0.9791, 0.9097], ["O", 0.8198, 0.3451, 0.8197], ["O", 0.8165, 0.1564, 0.9599], ["Ti", 0.5805, 0.4278, 0.8803], ["Ti", 0.5154, 0.557, 0.7916], ["O", 0.8886, 0.8875, 0.8681], ["Ti", 0.7416, 0.862, 0.7614], ["Ti", 0.6817, 0.0041, 0.9405], ["Ti", 0.6415, 0.1746, 0.8198], ["O", 0.6183, 0.0719, 0.9096], ["O", 0.9471, 0.7561, 0.697], ["Ti", 0.5123, 0.6583, 0.6514], ["O", 0.5335, 0.3878, 0.9155], ["Pr", 0.1288, 0.9892, 0.7117], ["O", 0.7779, 0.5529, 0.7577], ["O", 0.8356, 0.6614, 0.9612], ["Ti", 0.3081, 0.973, 0.6503], ["Ti", 0.4012, 0.2205, 0.8349], ["O", 0.1919, 0.2039, 0.6827], ["Ti", 0.3143, 0.8267, 0.943], ["Ti", 0.8956, 0.6257, 0.7229], ["Ti", 0.6539, 0.3896, 0.668], ["Ti", 0.2341, 0.749, 0.8737], ["Ti", 0.5107, 0.0606, 0.8823], ["O", 0.4922, 0.5015, 0.9622], ["O", 0.7153, 0.0191, 0.676], ["O", 0.452, 0.0255, 0.6795], ["O", 0.9771, 0.1938, 0.8738], ["O", 0.1869, 0.8471, 0.9616], ["O", 0.2547, 0.784, 0.6777], ["O", 0.3328, 0.6421, 0.6321], ["O", 0.3119, 0.8165, 0.7821], ["O", 0.6022, 0.2459, 0.7455], ["O", 0.8907, 0.7532, 0.8261], ["Pr", 0.2133, 0.3872, 0.8475], ["O", 0.4963, 0.0226, 0.6292], ["O", 0.6536, 0.6291, 0.8831], ["O", 0.7078, 0.7298, 0.6691], ["O", 0.9541, 0.0539, 0.8262], ["O", 0.7132, 0.4948, 0.7058], ["O", 0.3785, 0.5483, 0.8124], ["O", 0.0276, 0.5306, 0.6311], ["O", 0.8799, 0.3164, 0.766], ["O", 0.3151, 0.6898, 0.9626], ["O", 0.1573, 0.3808, 0.7278], ["O", 0.3708, 0.2021, 0.9623], ["Ti", 0.93, 0.8408, 0.6573], ["O", 0.0765, 0.3509, 0.8085], ["Ti", 0.7319, 0.7253, 0.8505], ["O", 0.4263, 0.3794, 0.8578], ["Ti", 0.281, 0.5223, 0.7039], ["O", 0.2332, 0.6143, 0.8519], ["O", 0.4749, 0.3006, 0.6758], ["O", 0.7908, 0.9842, 0.9143], ["O", 0.8025, 0.1718, 0.6309], ["O", 0.6731, 0.3859, 0.6306], ["Ti", 0.3229, 0.3063, 0.6577], ["Pr", 0.0688, 0.1403, 0.7834], ["Pr", 0.4478, 0.7947, 0.8202], ["O", 0.584, 0.7452, 0.7827], ["O", 0.3189, 0.6821, 0.7264], ["O", 0.9559, 0.9864, 0.6331], ["O", 0.4337, 0.0733, 0.8223], ["O", 0.4956, 0.9715, 0.9591], ["O", 0.7037, 0.7853, 0.7275], ["O", 0.1542, 0.5009, 0.6782], ["Ti", 0.8489, 0.0449, 0.8558], ["O", 0.4909, 0.444, 0.7602], ["O", 0.4131, 0.8824, 0.8637], ["Ti", 0.1836, 0.6384, 0.6501], ["O", 0.9849, 0.5316, 0.7158], ["Ti", 0.4094, 0.8701, 0.702], ["Ti", 0.982, 0.4318, 0.7948], ["Ti", 0.2144, 0.7268, 0.7517], ["O", 0.9119, 0.9692, 0.6893], ["O", 0.208, 0.0996, 0.7541], ["O", 0.2027, 0.3303, 0.9593], ["O", 0.1826, 0.3087, 0.6332]]}, "structure_after_r2scan": {"lattice_angstrom": [[9.567, 5.524, 0.0], [-9.567, 5.524, 0.0], [0.0, 0.0, 47.343]], "sites_fractional": [["Ga", 0.0017, 0.5019, 0.5923], ["Ga", 0.1704, 0.8314, 0.5901], ["Ga", 0.9962, 0.9995, 0.5946], ["Ga", 0.1708, 0.3326, 0.5946], ["Ga", 0.3355, 0.6667, 0.5921], ["Ga", 0.3312, 0.1633, 0.5937], ["Ga", 0.5016, 0.5005, 0.5936], ["Ga", 0.6637, 0.8323, 0.5912], ["Ga", 0.5, 0.0032, 0.5911], ["Ga", 0.6676, 0.3402, 0.5934], ["Ga", 0.8395, 0.6696, 0.5945], ["Ga", 0.8292, 0.1687, 0.5927], ["N", 0.1691, 0.6642, 0.5777], ["N", 0.3338, 0.0022, 0.578], ["N", 0.1642, 0.1638, 0.5801], ["N", 0.3345, 0.4992, 0.5794], ["N", 0.4978, 0.8351, 0.5783], ["N", 0.4968, 0.3323, 0.5799], ["N", 0.6706, 0.6662, 0.5799], ["N", 0.8311, 0.0012, 0.5797], ["N", 0.6666, 0.1731, 0.5788], ["N", 0.8363, 0.5038, 0.5793], ["N", 0.0035, 0.8371, 0.5798], ["N", 0.0025, 0.3329, 0.5806], ["Ga", 0.1671, 0.666, 0.5372], ["Ga", 0.3336, 0.0011, 0.5374], ["Ga", 0.1663, 0.1661, 0.5387], ["Ga", 0.3332, 0.4994, 0.5382], ["Ga", 0.4991, 0.8334, 0.5374], ["Ga", 0.4993, 0.3329, 0.5385], ["Ga", 0.6674, 0.6658, 0.5383], ["Ga", 0.8335, 0.0005, 0.5382], ["Ga", 0.6669, 0.1682, 0.5378], ["Ga", 0.8337, 0.5009, 0.5382], ["Ga", 0.0, 0.8341, 0.5383], ["Ga", 0.0011, 0.3335, 0.5386], ["N", 0.0, 0.5, 0.5243], ["N", 0.1667, 0.8333, 0.5243], ["N", 0.0, 0.0, 0.5243], ["N", 0.1667, 0.3333, 0.5243], ["N", 0.3333, 0.6667, 0.5243], ["N", 0.3333, 0.1667, 0.5243], ["N", 0.5, 0.5, 0.5243], ["N", 0.6667, 0.8333, 0.5243], ["N", 0.5, 0.0, 0.5243], ["N", 0.6667, 0.3333, 0.5243], ["N", 0.8333, 0.6667, 0.5243], ["N", 0.8333, 0.1667, 0.5243], ["Ga", 0.0, 0.5, 0.4829], ["Ga", 0.1667, 0.8333, 0.4829], ["Ga", 0.0, 0.0, 0.4829], ["Ga", 0.1667, 0.3333, 0.4829], ["Ga", 0.3333, 0.6667, 0.4829], ["Ga", 0.3333, 0.1667, 0.4829], ["Ga", 0.5, 0.5, 0.4829], ["Ga", 0.6667, 0.8333, 0.4829], ["Ga", 0.5, 0.0, 0.4829], ["Ga", 0.6667, 0.3333, 0.4829], ["Ga", 0.8333, 0.6667, 0.4829], ["Ga", 0.8333, 0.1667, 0.4829], ["N", 0.1667, 0.6667, 0.4694], ["N", 0.3333, 1.0, 0.4694], ["N", 0.1667, 0.1667, 0.4694], ["N", 0.3333, 0.5, 0.4694], ["N", 0.5, 0.8333, 0.4694], ["N", 0.5, 0.3333, 0.4694], ["N", 0.6667, 0.6667, 0.4694], ["N", 0.8333, 1.0, 0.4694], ["N", 0.6667, 0.1667, 0.4694], ["N", 0.8333, 0.5, 0.4694], ["N", 0.0, 0.8333, 0.4694], ["N", 1.0, 0.3333, 0.4694], ["Ga", 0.1667, 0.6667, 0.4281], ["Ga", 0.3333, 1.0, 0.4281], ["Ga", 0.1667, 0.1667, 0.4281], ["Ga", 0.3333, 0.5, 0.4281], ["Ga", 0.5, 0.8333, 0.4281], ["Ga", 0.5, 0.3333, 0.4281], ["Ga", 0.6667, 0.6667, 0.4281], ["Ga", 0.8333, 1.0, 0.4281], ["Ga", 0.6667, 0.1667, 0.4281], ["Ga", 0.8333, 0.5, 0.4281], ["Ga", 0.0, 0.8333, 0.4281], ["Ga", 1.0, 0.3333, 0.4281], ["N", 0.0, 0.5, 0.4146], ["N", 0.1667, 0.8333, 0.4146], ["N", 0.0, 0.0, 0.4146], ["N", 0.1667, 0.3333, 0.4146], ["N", 0.3333, 0.6667, 0.4146], ["N", 0.3333, 0.1667, 0.4146], ["N", 0.5, 0.5, 0.4146], ["N", 0.6667, 0.8333, 0.4146], ["N", 0.5, 0.0, 0.4146], ["N", 0.6667, 0.3333, 0.4146], ["N", 0.8333, 0.6667, 0.4146], ["N", 0.8333, 0.1667, 0.4146], ["Ga", 0.0, 0.5, 0.3732], ["Ga", 0.1667, 0.8333, 0.3732], ["Ga", 0.0, 0.0, 0.3732], ["Ga", 0.1667, 0.3333, 0.3732], ["Ga", 0.3333, 0.6667, 0.3732], ["Ga", 0.3333, 0.1667, 0.3732], ["Ga", 0.5, 0.5, 0.3732], ["Ga", 0.6667, 0.8333, 0.3732], ["Ga", 0.5, 0.0, 0.3732], ["Ga", 0.6667, 0.3333, 0.3732], ["Ga", 0.8333, 0.6667, 0.3732], ["Ga", 0.8333, 0.1667, 0.3732], ["N", 0.1667, 0.6667, 0.3597], ["N", 0.3333, 1.0, 0.3597], ["N", 0.1667, 0.1667, 0.3597], ["N", 0.3333, 0.5, 0.3597], ["N", 0.5, 0.8333, 0.3597], ["N", 0.5, 0.3333, 0.3597], ["N", 0.6667, 0.6667, 0.3597], ["N", 0.8333, 1.0, 0.3597], ["N", 0.6667, 0.1667, 0.3597], ["N", 0.8333, 0.5, 0.3597], ["N", 0.0, 0.8333, 0.3597], ["N", 1.0, 0.3333, 0.3597], ["H", 0.3333, 1.0, 0.3381], ["H", 0.1667, 0.1667, 0.3381], ["H", 0.3333, 0.5, 0.3381], ["H", 0.5, 0.8333, 0.3381], ["H", 0.6667, 0.6667, 0.3381], ["H", 0.6667, 0.1667, 0.3381], ["H", 0.8333, 0.5, 0.3381], ["H", 0.0, 0.8333, 0.3381], ["H", 1.0, 0.3333, 0.3381], ["Ga", 0.0026, 0.5009, 0.0062], ["Ga", 0.1656, 0.8357, 0.9997], ["Ga", 0.9979, 0.9984, 0.998], ["Ga", 0.1764, 0.3344, 0.9978], ["Ga", 0.3352, 0.6682, 0.9995], ["Ga", 0.3343, 0.1659, 0.0002], ["Ga", 0.5027, 0.5061, 0.0002], ["Ga", 0.6673, 0.8341, 0.9982], ["Ga", 0.4971, 0.994, 0.9979], ["Ga", 0.6643, 0.3325, 0.0061], ["Ga", 0.8347, 0.6698, 0.9975], ["Ga", 0.8339, 0.1638, 0.9987], ["N", 0.1666, 0.6685, 0.014], ["N", 0.3364, 0.0006, 0.0133], ["N", 0.1667, 0.1649, 0.0131], ["N", 0.3331, 0.5022, 0.0137], ["N", 0.5018, 0.8333, 0.0136], ["N", 0.5009, 0.3365, 0.0144], ["N", 0.6698, 0.6702, 0.0132], ["N", 0.8325, 0.0006, 0.0135], ["N", 0.6658, 0.1648, 0.0122], ["N", 0.8337, 0.4994, 0.0135], ["N", 0.0003, 0.8338, 0.0133], ["N", 0.003, 0.3321, 0.0117], ["Ga", 0.169, 0.6692, 0.0554], ["Ga", 0.3342, 0.0003, 0.0543], ["Ga", 0.1658, 0.1656, 0.0541], ["Ga", 0.3329, 0.5004, 0.0545], ["Ga", 0.501, 0.8333, 0.0543], ["Ga", 0.4982, 0.3339, 0.0556], ["Ga", 0.6672, 0.6681, 0.0541], ["Ga", 0.8331, 0.9988, 0.0542], ["Ga", 0.666, 0.1639, 0.0547], ["Ga", 0.8334, 0.502, 0.0558], ["Ga", 0.0001, 0.8341, 0.0541], ["Ga", 0.0009, 0.331, 0.0546], ["N", 0.0, 0.5, 0.0684], ["N", 0.1667, 0.8333, 0.0684], ["N", 0.0, 0.0, 0.0684], ["N", 0.1667, 0.3333, 0.0684], ["N", 0.3333, 0.6667, 0.0684], ["N", 0.3333, 0.1667, 0.0684], ["N", 0.5, 0.5, 0.0684], ["N", 0.6667, 0.8333, 0.0684], ["N", 0.5, 0.0, 0.0684], ["N", 0.6667, 0.3333, 0.0684], ["N", 0.8333, 0.6667, 0.0684], ["N", 0.8333, 0.1667, 0.0684], ["Ga", 0.0, 0.5, 0.1097], ["Ga", 0.1667, 0.8333, 0.1097], ["Ga", 0.0, 0.0, 0.1097], ["Ga", 0.1667, 0.3333, 0.1097], ["Ga", 0.3333, 0.6667, 0.1097], ["Ga", 0.3333, 0.1667, 0.1097], ["Ga", 0.5, 0.5, 0.1097], ["Ga", 0.6667, 0.8333, 0.1097], ["Ga", 0.5, 0.0, 0.1097], ["Ga", 0.6667, 0.3333, 0.1097], ["Ga", 0.8333, 0.6667, 0.1097], ["Ga", 0.8333, 0.1667, 0.1097], ["N", 0.1667, 0.6667, 0.1232], ["N", 0.3333, 1.0, 0.1232], ["N", 0.1667, 0.1667, 0.1232], ["N", 0.3333, 0.5, 0.1232], ["N", 0.5, 0.8333, 0.1232], ["N", 0.5, 0.3333, 0.1232], ["N", 0.6667, 0.6667, 0.1232], ["N", 0.8333, 1.0, 0.1232], ["N", 0.6667, 0.1667, 0.1232], ["N", 0.8333, 0.5, 0.1232], ["N", 0.0, 0.8333, 0.1232], ["N", 1.0, 0.3333, 0.1232], ["Ga", 0.1667, 0.6667, 0.1646], ["Ga", 0.3333, 1.0, 0.1646], ["Ga", 0.1667, 0.1667, 0.1646], ["Ga", 0.3333, 0.5, 0.1646], ["Ga", 0.5, 0.8333, 0.1646], ["Ga", 0.5, 0.3333, 0.1646], ["Ga", 0.6667, 0.6667, 0.1646], ["Ga", 0.8333, 1.0, 0.1646], ["Ga", 0.6667, 0.1667, 0.1646], ["Ga", 0.8333, 0.5, 0.1646], ["Ga", 0.0, 0.8333, 0.1646], ["Ga", 1.0, 0.3333, 0.1646], ["N", 0.0, 0.5, 0.1781], ["N", 0.1667, 0.8333, 0.1781], ["N", 0.0, 0.0, 0.1781], ["N", 0.1667, 0.3333, 0.1781], ["N", 0.3333, 0.6667, 0.1781], ["N", 0.3333, 0.1667, 0.1781], ["N", 0.5, 0.5, 0.1781], ["N", 0.6667, 0.8333, 0.1781], ["N", 0.5, 0.0, 0.1781], ["N", 0.6667, 0.3333, 0.1781], ["N", 0.8333, 0.6667, 0.1781], ["N", 0.8333, 0.1667, 0.1781], ["Ga", 0.0, 0.5, 0.2194], ["Ga", 0.1667, 0.8333, 0.2194], ["Ga", 0.0, 0.0, 0.2194], ["Ga", 0.1667, 0.3333, 0.2194], ["Ga", 0.3333, 0.6667, 0.2194], ["Ga", 0.3333, 0.1667, 0.2194], ["Ga", 0.5, 0.5, 0.2194], ["Ga", 0.6667, 0.8333, 0.2194], ["Ga", 0.5, 0.0, 0.2194], ["Ga", 0.6667, 0.3333, 0.2194], ["Ga", 0.8333, 0.6667, 0.2194], ["Ga", 0.8333, 0.1667, 0.2194], ["N", 0.1667, 0.6667, 0.233], ["N", 0.3333, 1.0, 0.233], ["N", 0.1667, 0.1667, 0.233], ["N", 0.3333, 0.5, 0.233], ["N", 0.5, 0.8333, 0.233], ["N", 0.5, 0.3333, 0.233], ["N", 0.6667, 0.6667, 0.233], ["N", 0.8333, 1.0, 0.233], ["N", 0.6667, 0.1667, 0.233], ["N", 0.8333, 0.5, 0.233], ["N", 0.0, 0.8333, 0.233], ["N", 1.0, 0.3333, 0.233], ["H", 0.3333, 1.0, 0.2545], ["H", 0.1667, 0.1667, 0.2545], ["H", 0.3333, 0.5, 0.2545], ["H", 0.5, 0.8333, 0.2545], ["H", 0.6667, 0.6667, 0.2545], ["H", 0.6667, 0.1667, 0.2545], ["H", 0.8333, 0.5, 0.2545], ["H", 0.0, 0.8333, 0.2545], ["H", 1.0, 0.3333, 0.2545], ["O", 0.6097, 0.7986, 0.6281], ["Ti", 0.9748, 0.7625, 0.7929], ["O", 0.2772, 0.2331, 0.8141], ["O", 0.8163, 0.0476, 0.7631], ["O", 0.9732, 0.9901, 0.9604], ["O", 0.886, 0.8552, 0.7769], ["Pr", 0.9771, 0.1821, 0.6653], ["O", 0.7518, 0.4802, 0.8627], ["O", 0.5054, 0.7768, 0.6855], ["O", 0.6709, 0.849, 0.9591], ["Pr", 0.8298, 0.7975, 0.9279], ["Ti", 0.9859, 0.3869, 0.7354], ["O", 0.3438, 0.9866, 0.9071], ["O", 0.2872, 0.8985, 0.7303], ["O", 0.9448, 0.5821, 0.8059], ["Ti", 0.7597, 0.4806, 0.826], ["Ti", 0.6487, 0.1082, 0.656], ["O", 0.0389, 0.7443, 0.7554], ["Pr", 0.0268, 0.1673, 0.9282], ["O", 0.5818, 0.3162, 0.8177], ["Ti", 0.7116, 0.8623, 0.6934], ["O", 0.1335, 0.9328, 0.665], ["O", 0.5152, 0.2132, 0.8721], ["O", 0.6205, 0.0843, 0.7889], ["O", 0.0944, 0.7916, 0.8653], ["O", 0.3837, 0.4884, 0.6813], ["O", 0.322, 0.1406, 0.6332], ["O", 0.2578, 0.2452, 0.9104], ["O", 0.5712, 0.9805, 0.7313], ["O", 0.1013, 0.5331, 0.767], ["Ti", 0.2388, 0.0737, 0.8995], ["O", 0.228, 0.7024, 0.9115], ["O", 0.4864, 0.5029, 0.6328], ["O", 0.7075, 0.2677, 0.6761], ["O", 0.6409, 0.5717, 0.82], ["O", 0.8447, 0.2257, 0.7198], ["O", 0.2144, 0.0741, 0.8601], ["Ti", 0.0353, 0.8993, 0.8494], ["O", 0.6776, 0.0807, 0.852], ["Ti", 0.6176, 0.4142, 0.7428], ["Ti", 0.3799, 0.3406, 0.9434], ["O", 0.2223, 0.8218, 0.627], ["O", 0.6423, 0.8187, 0.8441], ["O", 0.8843, 0.7112, 0.6327], ["Pr", 0.3783, 0.0538, 0.7725], ["O", 0.1111, 0.9179, 0.8093], ["Ti", 0.7064, 0.1333, 0.7478], ["O", 0.0675, 0.9733, 0.9105], ["O", 0.8129, 0.3357, 0.8216], ["O", 0.8231, 0.1562, 0.9594], ["Ti", 0.5733, 0.4216, 0.8826], ["Ti", 0.5122, 0.5534, 0.7932], ["O", 0.8744, 0.8725, 0.8723], ["Ti", 0.7342, 0.8603, 0.7636], ["Ti", 0.6842, 0.0059, 0.9402], ["Ti", 0.6347, 0.1662, 0.822], ["O", 0.6173, 0.0728, 0.9107], ["O", 0.944, 0.7563, 0.6994], ["Ti", 0.5147, 0.6631, 0.6521], ["O", 0.5333, 0.3806, 0.918], ["Pr", 0.1245, 0.9885, 0.7134], ["O", 0.7715, 0.5457, 0.7594], ["O", 0.8345, 0.6556, 0.9604], ["Ti", 0.3092, 0.9741, 0.6511], ["Ti", 0.3913, 0.2096, 0.8374], ["O", 0.194, 0.2025, 0.6836], ["Ti", 0.3142, 0.8269, 0.9423], ["Ti", 0.8895, 0.6232, 0.725], ["Ti", 0.6574, 0.3948, 0.6682], ["Ti", 0.2255, 0.7371, 0.8753], ["Ti", 0.5097, 0.0507, 0.8824], ["O", 0.4868, 0.5001, 0.9624], ["O", 0.7218, 0.0248, 0.6769], ["O", 0.4531, 0.0249, 0.6804], ["O", 0.9839, 0.1988, 0.8771], ["O", 0.1896, 0.8479, 0.9615], ["O", 0.2574, 0.783, 0.6777], ["O", 0.3328, 0.6446, 0.6322], ["O", 0.3066, 0.8089, 0.7826], ["O", 0.5909, 0.2381, 0.7479], ["O", 0.8811, 0.7439, 0.8296], ["Pr", 0.2051, 0.3735, 0.8481], ["O", 0.4989, 0.0252, 0.6297], ["O", 0.6421, 0.6197, 0.8849], ["O", 0.7081, 0.7325, 0.6701], ["O", 0.9474, 0.0421, 0.833], ["O", 0.7088, 0.4909, 0.7077], ["O", 0.3707, 0.538, 0.8135], ["O", 0.027, 0.5337, 0.6305], ["O", 0.8679, 0.3138, 0.7679], ["O", 0.3204, 0.6921, 0.9622], ["O", 0.1398, 0.3703, 0.7267], ["O", 0.3677, 0.1965, 0.9625], ["Ti", 0.9331, 0.8436, 0.6584], ["O", 0.0641, 0.3325, 0.8089], ["Ti", 0.7192, 0.719, 0.8523], ["O", 0.4183, 0.3719, 0.8598], ["Ti", 0.2658, 0.5141, 0.704], ["O", 0.2235, 0.6027, 0.8526], ["O", 0.4779, 0.3057, 0.675], ["O", 0.7917, 0.9896, 0.9116], ["O", 0.8053, 0.1739, 0.6313], ["O", 0.6754, 0.3905, 0.6307], ["Ti", 0.3221, 0.3092, 0.6586], ["Pr", 0.058, 0.1175, 0.7884], ["Pr", 0.4298, 0.7753, 0.8215], ["O", 0.5749, 0.7401, 0.7843], ["O", 0.3073, 0.6747, 0.7259], ["O", 0.9583, 0.9893, 0.6337], ["O", 0.4255, 0.0656, 0.8235], ["O", 0.5008, 0.9718, 0.959], ["O", 0.7063, 0.7911, 0.729], ["O", 0.1451, 0.4964, 0.6772], ["Ti", 0.8441, 0.0415, 0.8629], ["O", 0.4873, 0.4425, 0.7618], ["O", 0.4036, 0.8694, 0.8647], ["Ti", 0.1823, 0.6391, 0.6499], ["O", 0.9824, 0.5316, 0.7175], ["Ti", 0.4065, 0.8682, 0.7029], ["Ti", 0.9749, 0.4226, 0.7967], ["Ti", 0.2045, 0.7197, 0.7524], ["O", 0.9153, 0.9719, 0.6901], ["O", 0.2009, 0.091, 0.7565], ["O", 0.1985, 0.326, 0.9598], ["O", 0.1833, 0.3088, 0.6334]]}, "definitions": "The barrier for holes is the channel's valence edge less the insulator's, and that for electrons is the insulator's conduction edge less the channel's. By our own rule, the glass's valence edge passes over one filled level for every 20 anions, which in oxides usually puts it 0.2 to 0.7 eV under the highest, and with nitrogen can put it further. Its conduction edge passes over up to as many empty levels that are spread over fewer than ten atoms.", "run_times": ["r²SCAN and HSE06 on the channel's crystal in our DFT code (4 atoms): 11 s on 16 vCPUs (Intel Xeon).", "melt, quench and vibrations of the glass with PET-MAD, 6 runs (116 atoms): 2,429 to 2,901 s each on 4 vCPUs (AMD EPYC).", "r²SCAN relaxation of the glass in our DFT code, 6 runs (116 atoms): 364 to 1,298 s each on 16 vCPUs (Intel Xeon).", "levels of the glass in our DFT code, once with HSE06 and twice with dielectric-dependent PBE0, 6 runs (116 atoms): 643 to 965 s each on 16 vCPUs (Intel Xeon).", "melt and quench of the insulator on the channel with PET-MAD, 10 runs (293 atoms): 763 to 1,952 s each on 16 vCPUs (AMD EPYC, Intel Xeon).", "r²SCAN relaxation of the stack in our DFT code, 10 runs (383 atoms): 670 to 1,276 s each on 16 vCPUs (Intel Xeon)."]}